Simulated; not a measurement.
{"formula": "Ru2NbAl", "space_group": "Fm-3m", "property": "Bader charges", "method": {"name": "r²SCAN, with Bader's analysis of the density", "program": "our DFT code", "known_error": "In our tests on over 100 crystals, our DFT code's and VASP's mean charges of an element differed by 0.01 e in the median, and by about 0.3 e at most, in perchlorates, where our DFT code's match a calculation with all the electrons."}, "notes": ["A Bader charge is not an oxidation state: in a salt it's usually smaller, and in an alloy it also counts how the atoms share the space.", "Our own script averages the atoms' charges, and gives any maximum of the density on a bond between two like atoms of a non-metal or metalloid to those atoms.", "Electrons between the atoms, as in an electride, count as an atom's unless the density has a maximum there."], "structure": {"cell": {"a": 6.154}, "sites": [["Ru", "8c", 0.25, 0.25, 0.25], ["Nb", "4a", 0, 0, 0], ["Al", "4b", 0.5, 0.5, 0.5]], "relaxed_in": "r²SCAN", "starting_structure": "a measured one from the Crystallography Open Database"}, "values": {"mean_charges_e": {"Ru": -1.58, "Nb": 1.36, "Al": 1.8}, "mean_basin_volumes_Å3": {"Ru": 19.9, "Nb": 12.2, "Al": 6.2}}, "ground_state": {"method": "r²SCAN", "program": "our DFT code", "energy_above_hull_meV_per_atom": 0, "magnetic_order": "none"}, "run_times": {"this_property": ["Our DFT code, r²SCAN single point with Bader charges (4 atoms, 15×15×15 k-mesh): 5 s on 4 vCPUs (AMD EPYC)."]}}